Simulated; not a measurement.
{"formula": "HfTaB2", "space_group": "Amm2", "property": "plasma frequency and Fermi velocity", "method": {"name": "r²SCAN", "program": "The DFT code and BoltzTraP2 26.3.1", "known_error": "In our tests on 28 metals, its plasma frequencies missed the measured ones by 13% in the median and were mostly too high, most of all in the magnets Fe and FeSn, at 1.7 and 2.6 times the measured."}, "notes": ["BoltzTraP2 interpolated the bands from 665 irreducible k-points. The sums over the Fermi surface are at 300 K, without spin–orbit coupling. The plasma frequency is Drude's, unscreened. All electrons are taken to have one mean free path λ, which isn't calculated. Correlations that make electrons heavier are left out."], "structure": {"cell": {"a": 3.159, "b": 3.374, "c": 9.007}, "sites": [["Hf", "2a", 0, 0, 0], ["Ta", "2b", 0.5, 0, 0.2884], ["B", "2a", 0, 0, 0.7068], ["B", "2b", 0.5, 0, 0.5961]], "relaxed_in": "r²SCAN", "starting_structure": "a calculated one from the Materials Project"}, "values": {"plasma_frequency_eV": 5.08, "rms_fermi_velocity_1e5_m_per_s": 6.32, "resistivity_times_mean_free_path_1e-16_ohm_m2": 12.5, "lowest_plasma_frequency_eV": 3.64, "highest_plasma_frequency_eV": 6.96, "resistivity_times_mean_free_path_along_best_axis_1e-16_ohm_m2": 6.93, "resistivity_times_mean_free_path_along_worst_axis_1e-16_ohm_m2": 21.8}, "ground_state": {"method": "r²SCAN", "program": "dft", "energy_above_hull_meV_per_atom": 10, "magnetic_order": "none"}, "notes_on_the_results": {"notes": ["The plasma frequency is 6.96 eV along a, 3.96 along b and 3.64 along c, with a root mean square of 5.08. On their own k-mesh, these sums have 0.30 states per eV and atom at the Fermi level.", "The resistivity times λ is 6.93 × 10⁻¹⁶ Ω m² along a, 19.7 along b and 21.8 along c, with a harmonic mean of 12.5."]}, "run_times": {"this_property": ["r²SCAN single point with band energies, 3 runs (4 atoms, 972 k-points): from 14 s (bands at 264 k-points) to 17 s (bands at 320 k-points) on 4 vCPUs (AMD EPYC), summing to 46 s.", "BoltzTraP2, band interpolation and Boltzmann transport, 2 runs (4 atoms, 3 bands): 7 s (264 irreducible k-points) and 7 s (665 irreducible k-points) on 4 vCPUs (AMD EPYC).", "Together these used 4.0 vCPU-minutes."]}}